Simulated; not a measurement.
{"formula": "Li2PdO2", "space_group": "Immm", "property": "point defect", "of": {"defect": "Tm on Pd's site"}, "method": {"name": "HSE06 supercell at one k-point, with the atoms held where r²SCAN left them after a search in PBEsol, and corrected for its size, with the 4f electrons of Tm held in the core, as many as Tm³⁺ has", "program": "VASP 6.6.1, with our DFT code for the band gap and the permittivities, and pydefect 0.10.1 for the correction", "known_error": "This sort of defect wasn't checked systematically, but donors' levels deeper than 0.1 eV were 0.3 eV from measured ones on average, and anion vacancies' 0.5 eV; any level at which the 4f shell of Tm gains or loses an electron is missing, and so is any charge that needs one."}, "notes": ["Charges from +1 to −1 were calculated, in a supercell of 80 atoms whose images lie 9.6 Å apart. There, at one mean-value k-point, away from Γ, VASP relaxed eight defect structures with PBEsol, and then, with r²SCAN, the best at each charge that the defect held. A relaxation stops, often at its first step in the second functional, once it is predicted to gain under 4 meV more in the first or 8 meV in the second, and that gain is counted. One that runs out of steps may have up to 50 meV left. The size correction (after Kumagai and Oba) uses a static permittivity of 5.7 to 14.4 by axis.", "Only the nearest neighbours are listed, so longer bonds may be left out.", "In such a compound of Pd, HSE06's gap may be too wide as well as too narrow, and the levels' depths err with it.", "The remaining notes are on the crystal's structure and ground state.", "In our tests on compounds of Rh, Ir, Pd, Pt or Au with oxygen or a halogen, the gap in r²SCAN was typically 30 to 50% narrower than HSE06's, which may itself be too wide."], "caution": "Some of these results are doubtful; see the notes after them.", "structure": {"cell": {"a": 2.991, "b": 3.743, "c": 9.203}, "sites": [["Li", "4i", 0, 0, 0.2992], ["Pd", "2a", 0, 0, 0], ["O", "4j", 0.5, 0, 0.1509]], "relaxed_in": "r²SCAN", "starting_structure": "a measured one from the Crystallography Open Database"}, "values": {"host_band_gap_eV": 3.2, "stable_charges": [1, 0], "further_charges_may_be_stable": true, "transition_levels": [{"charges": "+1/0", "above_valence_band_eV": 2.25, "below_conduction_band_eV": 0.95}]}, "ground_state": {"method": "r²SCAN", "program": "our DFT code", "energy_above_hull_meV_per_atom": 0, "magnetic_order": "none"}, "notes_on_the_results": {"notes": ["VASP then ran HSE06 on two of the defect's structures and on the perfect cell, with the atoms held. Those are the states that were stable in r²SCAN or might become so, and the hybrid hasn't tested any other charge. The valence-band top is the perfect cell's highest level, moved by r²SCAN's step from its k-point to the true top, and the gap of 3.2 eV is HSE06's by our DFT code.", "As the Fermi level rises through the gap, the defect's charge goes from +1 to 0. (+1/0) lies 2.25 eV above the valence-band top and 0.95 eV below the conduction-band bottom. No negative state was found to be stable in the gap (but no starting structure put a second electron into the first one's distortion).", "Counting from the valence-band top, the study from r²SCAN's energies, in the same gap, has (+1/0) at 2.11 eV. That study's energy at a charge of 0 isn't plain r²SCAN's, whose self-interaction tends to spread a carrier. The trapped electron's energy is taken from its orbital, as calculated in the same structure without that carrier.", "At a charge of +1, it has 4 O at 2.14 Å, where Pd had 4 O at 2.04 Å, and lies 0.6 Å off the site. At a charge of 0, with one unpaired electron and 66% of the atoms' spin on one Pd, it has 4 O at 2.15 Å, where Pd had 4 O at 2.04 Å, and lies 0.7 Å off the site.", "With self-interaction taken out, the study in r²SCAN traps an electron 1.08 eV from the conduction-band bottom, at a charge of 0. Methods can differ by half an eV or more on such a carrier, even on one structure.", "The 4f electrons of Tm are held in the core, so any band edge, level or trapping that they would bring is left out. At a charge of −1 the extra electrons spread widely from each of the search's usual starting structures that settled in PBEsol, whose conduction band lies too low. So two distorted starting structures were relaxed again at a k-point where that band lies 0.31 eV higher. None gave a settled structure with those electrons localised in the gap. A DX centre isn't ruled out."]}, "run_times": {"this_property": ["Our DFT code, r²SCAN single point (5 atoms, 200 k-points): 5 s on 4 vCPUs (AMD EPYC).", "Our DFT code, HSE06 single point with band energies (5 atoms, 243 k-points, bands at 6 k-points): 20 s on 16 vCPUs (AMD EPYC).", "Our DFT code, r²SCAN single point with band energies (5 atoms, 384 k-points, bands at 4 k-points): 7 s on 4 vCPUs (AMD EPYC).", "Our DFT code, r²SCAN DFPT Γ-point phonons, permittivity and Born charges with their ground state (5 atoms, 320 k-points, further k-points of its own for the field's response): 16 s on 16 vCPUs (AMD EPYC).", "pydefect, finite-size charge corrections, 17 runs: 2 to 5 s each on 4 vCPUs (AMD EPYC), summing to 54 s.", "Its runs, timed or not, include those on the perfect crystal, and the semilocal search for the defect's structures."]}}